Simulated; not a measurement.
{"formula": "La6CuIn5", "space_group": "Cmmm", "property": "orbital make-up of the electronic states", "method": {"name": "r²SCAN, with Löwdin's projections of the states", "program": "our DFT code", "known_error": "In our tests on 61 crystals, our DFT code and VASP agreed within 0.05 eV on a centre and 1 point on a share nine times in ten, but another choice of orbitals often changes a share by 10 to 60% of itself, and typically moves a centre by 0.1 eV, or by 0.3 for an early metal's d and 0.7 for a metal's p."}, "notes": ["Our DFT code projects the states on free atoms' orbitals, made orthogonal by Löwdin's method, and our own script averages over energy, so counts and shares are approximate.", "A shell's centre is the mean energy of the middle 80% of its filled states, over all its element's atoms, and its marks are the means around their 10% and 90% points. Its count includes its share of the bonds, so a formally empty shell has one too.", "Energies are from the Fermi level, and states are counted down to −12 eV, or −17 for La 5d, In 5s and In 5p. A shell may have gaps between its marks, so its centre is a mean and needn't be a level. Weight in a distant band can pull a mark far out, and the centre too.", "Densities of states are of both spins, and are converged to about 5%, except beside narrow peaks and in dips. Those at the Fermi level are averaged over about 0.1 eV, so beside a steep edge they take in its tail.", "The rest of the states lies in shells that aren't named, such as most elements' outer s, or in no orbital, as between the atoms. Most metals' empty p shells aren't projected on, so their neighbours' counts and shares take in part of that weight.", "The d shell of La is wide enough to take in part of the neighbours' states, so its weight in the filled states and at the Fermi level can be too high.", "The f shell of La is empty in the free atom, so its count is mixed in from other states, and its weight in the filled states and at the Fermi level depends much on the projection.", "These states are calculated without spin–orbit coupling, which would split In 5p."], "values": {"filled_shells": {"La 5d": {"electrons_per_atom": 2.2, "centre_eV": -1.69, "lower_mark_eV": -5.1, "upper_mark_eV": -0.2}, "La 4f": {"electrons_per_atom": 0.1, "centre_eV": -0.99, "lower_mark_eV": -3.2, "upper_mark_eV": -0.2}, "Cu 3d": {"electrons_per_atom": 9.7, "centre_eV": -2.53, "lower_mark_eV": -2.6, "upper_mark_eV": -2.2}, "In 5s": {"electrons_per_atom": 1.2, "centre_eV": -5.32, "lower_mark_eV": -6.2, "upper_mark_eV": -3.5}, "In 5p": {"electrons_per_atom": 2.0, "centre_eV": -1.39, "lower_mark_eV": -3.5, "upper_mark_eV": -0.3}}, "states_at_the_fermi_level_per_eV_per_atom": 0.86, "mean_states_per_eV_per_atom_in_ranges_from_the_fermi_level": {"−1.5 to 0 eV": 0.82, "−0.3 to 0 eV": 1.03, "0 to 0.3 eV": 0.66, "0 to 1.5 eV": 1.19}, "shares_at_the_fermi_level_percent": {"La 5d": 67, "In 5p": 20, "La 4f": 5, "Cu 3d": 2, "In 5s": 1, "the rest": 5}, "states_at_the_fermi_level_per_eV_per_atom_of_its_element": {"La 5d": 1.14, "La 4f": 0.081, "Cu 3d": 0.25, "In 5s": 0.029, "In 5p": 0.41}}, "structure": {"cell": {"a": 5.537, "b": 16.631, "c": 7.859}, "sites": [["La", "4k", 0, 0, 0.238], ["La", "8n", 0, 0.3396, 0.2427], ["Cu", "2b", 0.5, 0, 0], ["In", "2c", 0.5, 0, 0.5], ["In", "4i", 0, 0.1678, 0], ["In", "4j", 0, 0.1695, 0.5]], "relaxed_in": "r²SCAN", "starting_structure": "a calculated one from the Alexandria database"}, "ground_state": {"method": "r²SCAN", "program": "our DFT code", "energy_above_hull_meV_per_atom": 58, "magnetic_order": "none"}, "notes_on_the_results": {"notes": ["Within 1.5 eV of the Fermi level the density of states, per eV and atom and averaged over about 0.1 eV, is highest (1.95) at +0.95 eV. Within 1.5 eV of the Fermi level it is lowest (0.30) at +0.40 eV."]}, "run_times": {"this_property": ["Our DFT code, r²SCAN single point with density of states (12 atoms, 245 k-points, 1,521-point k-mesh for the density of states): 63 s on 16 vCPUs (AMD EPYC)."]}}